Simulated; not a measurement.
{"formula": "La12Ni6Au", "space_group": "Im-3", "property": "electric field gradients and quadrupole couplings", "method": {"name": "r²SCAN", "program": "our DFT code", "known_error": "In our tests on 74 crystals, 83 quadrupole couplings of various elements lay typically 10% from the measured ones, and within 25% four times in five, though small ones can be far off."}, "notes": ["The gradients are for atoms at rest. Vzz is the tensor's principal value of largest size. A coupling is the size of eQVzz/h, for the isotope's tabulated quadrupole moment Q (Stone, IAEA, INDC(NDS)-0833, 2021).", "Spin–orbit coupling is left out, which can move the gradients at and beside Au. In our tests it moved some heavy elements' by next to nothing, and Bi's in Bi₂Se₃ by over half.", "The gradient at Ni is less sure than the known error says. In our repeats of gradients over 0.3 × 10²¹ V/m² that passed our other checks, our DFT code's and VASP's sizes differed by over a quarter at 17 of 48 sites of Ni and 12 of 44 of Ir, against 4% of all others."], "caution": "Some of these results are doubtful; see the notes after them.", "values": {"sites": {"La": {"Vzz_1e21_V_per_m2": -6.5, "asymmetry": 0.69, "Vzz_axis": "at 79° to its shortest bond (to Ni)", "isotope": "139La", "quadrupole_coupling_size_MHz": 32.4, "highest_NQR_line_MHz": 6.59}, "Ni": {"Vzz_1e21_V_per_m2": 6.64, "asymmetry": 0.48, "isotope": "61Ni", "quadrupole_coupling_size_MHz": 26.0, "highest_NQR_line_MHz": 13.5}, "Au": {"Vzz_1e21_V_per_m2": 0.0}}}, "structure": {"cell": {"a": 10.099}, "sites": [["La", "24g", 0, 0.1823, 0.3067], ["Ni", "12e", 0.1278, 0, 0.5], ["Au", "2a", 0, 0, 0]], "relaxed_in": "r²SCAN", "starting_structure": "a calculated one from the Alexandria database"}, "ground_state": {"method": "r²SCAN", "program": "our DFT code", "energy_above_hull_meV_per_atom": 4, "magnetic_order": "none"}, "notes_on_the_results": {"notes": ["At Ni, a coarser mesh of k-points may change the gradient by up to a quarter, or by 0.04 × 10²¹ V/m² where it is small."]}, "run_times": {"this_property": ["Our DFT code, r²SCAN single point with electric field gradients, 2 runs (19 atoms): 15 s (6×6×6 k-mesh) and 18 s (8×8×8 k-mesh) on 16 vCPUs (AMD EPYC)."]}}